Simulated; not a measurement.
{"formula": "Pb4MnSb6S14", "space_group": "P2_1/c", "property": "orbital make-up of the electronic states", "method": {"name": "r²SCAN, with Löwdin's projections of the states", "program": "our DFT code", "known_error": "In our tests on 61 crystals, our DFT code and VASP agreed within 0.05 eV on a centre and 1 point on a share nine times in ten, but another choice of orbitals often changes a share by 10 to 60% of itself, and typically moves a centre by 0.1 eV, or by 0.3 for an early metal's d and 0.7 for a metal's p."}, "notes": ["Our DFT code projects the states on free atoms' orbitals, made orthogonal by Löwdin's method, and our own script averages over energy, so counts and shares are approximate.", "A shell's centre is the mean energy of the middle 80% of its filled states, over all its element's atoms, and its marks are the means around their 10% and 90% points. Its count includes its share of the bonds, so a formally empty shell has one too.", "Energies are from the valence-band top, and states are counted down to −12 eV, or −17 for Pb 6s, Pb 6p, Sb 5s, Sb 5p and S 3p. A shell may have gaps between its marks, so its centre is a mean and needn't be a level. Weight in a distant band can pull a mark far out, and the centre too.", "The shares of the highest filled and the lowest empty state are means over any states that are degenerate with them. Those within 0.3 eV can differ, since a flatter band nearby can outweigh that state.", "The rest of the states lies in shells that aren't named, such as most elements' outer s, or in no orbital, as between the atoms. Most metals' empty p shells aren't projected on, so their neighbours' counts and shares take in part of that weight.", "These states are calculated without spin–orbit coupling, which would split Pb 6p and Sb 5p.", "The remaining notes are on the crystal's structure and ground state.", "r²SCAN can choose the wrong magnetic order, or give one to a crystal that really has none."], "caution": "The crystal's structure or ground state is in some doubt; see the notes after the results.", "values": {"filled_shells": {"Pb 6s": {"electrons_per_atom": 2.0, "centre_eV": -7.34, "lower_mark_eV": -9.6, "upper_mark_eV": -1.8}, "Pb 6p": {"electrons_per_atom": 1.5, "centre_eV": null, "lower_mark_eV": null, "upper_mark_eV": -1.7}, "Mn 3d": {"electrons_per_atom": 5.3, "centre_eV": -2.73, "lower_mark_eV": -4.1, "upper_mark_eV": -0.8}, "Sb 5s": {"electrons_per_atom": 1.8, "centre_eV": -8.66, "lower_mark_eV": -14.0, "upper_mark_eV": -1.7}, "Sb 5p": {"electrons_per_atom": 2.4, "centre_eV": null, "lower_mark_eV": null, "upper_mark_eV": -1.8}, "S 3p": {"electrons_per_atom": 4.7, "centre_eV": -2.85, "lower_mark_eV": -6.0, "upper_mark_eV": -1.0}}, "shares_within_0.3_eV_of_the_valence_band_top_percent": {"S 3p": 55, "Mn 3d": 29, "Pb 6p": 5, "Sb 5p": 3, "Pb 6s": 3, "Sb 5s": 1, "the rest": 5}, "shares_within_0.3_eV_of_the_conduction_band_bottom_percent": {"Sb 5p": 56, "S 3p": 20, "Pb 6p": 6, "Sb 5s": 1, "Mn 3d": 1, "the rest": 16}, "shares_of_the_highest_filled_state_percent": {"S 3p": 59, "Mn 3d": 28, "Pb 6p": 3, "Sb 5p": 2, "Pb 6s": 2, "Sb 5s": 1, "the rest": 4}, "shares_of_the_lowest_empty_state_percent": {"Sb 5p": 57, "S 3p": 18, "Pb 6p": 6, "Sb 5s": 1, "the rest": 17}}, "structure": {"cell": {"a": 4.1, "b": 19.448, "c": 15.865, "beta": 92.52}, "sites": [["Pb", "4e", 0.0498, 0.1409, 0.1836], ["Pb", "4e", 0.0852, 0.2459, 0.4217], ["Mn", "2a", 0, 0, 0], ["Sb", "4e", 0.3336, 0.6614, 0.877], ["Sb", "4e", 0.3472, 0.5555, 0.1044], ["Sb", "4e", 0.3868, 0.0577, 0.8143], ["S", "4e", 0.016, 0.6028, 0.5879], ["S", "4e", 0.0388, 0.0085, 0.2871], ["S", "4e", 0.0699, 0.1067, 0.4992], ["S", "4e", 0.1218, 0.2033, 0.7156], ["S", "4e", 0.3926, 0.7297, 0.4542], ["S", "4e", 0.4257, 0.6625, 0.1856], ["S", "4e", 0.4665, 0.5455, 0.4032]], "relaxed_in": "r²SCAN", "starting_structure": "a measured one from the Crystallography Open Database"}, "ground_state": {"method": "r²SCAN", "program": "our DFT code", "energy_above_hull_meV_per_atom": 3, "magnetic_order": "antiferromagnetic"}, "notes_on_the_results": {"notes": ["Part of Pb 6p lies far down, among the s bands, which pull its lower mark down to −13.3 eV, and can pull its centre too, which comes out at −4.48 eV, so neither is given as a value.", "Part of Sb 5p lies far down, among the s bands, which pull its lower mark down to −12.5 eV, and can pull its centre too, which comes out at −4.65 eV, so neither is given as a value.", "The remaining notes are on the crystal's structure and ground state.", "Without a U, the gap in r²SCAN of a compound with moments on an open d shell can be several times too narrow."]}, "run_times": {"this_property": ["Our DFT code, r²SCAN single point with density of states (100 atoms, 3×3×3 k-mesh, 84-point k-mesh for the density of states, spin-polarised): 1.7 h on 16 vCPUs (AMD EPYC)."]}}